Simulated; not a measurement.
{"formula": "Cu(C4H4N2)(SCN)", "space_group": "P2_1", "property": "point defect", "of": {"defect": "Si on N's site", "site": ["N", "2a", 0.2335, 0.8818, 0.2854]}, "method": {"name": "HSE06 supercell at one k-point, with the atoms held where r²SCAN+rVV10 left them after a search in PBEsol, and corrected for its size", "program": "VASP 6.6.1, with our DFT code for the band gap and the permittivities, and pydefect 0.10.1 for the correction"}, "notes": ["Only the nearest neighbours are listed, so longer bonds may be left out.", "The remaining notes are on the crystal's structure and ground state.", "r²SCAN+rVV10 puts Cu's and Ag's filled d levels too high, so such a compound's gap is typically 0.6 to 1.1 eV too narrow, and can close."], "caution": "Some of these results are doubtful; see the notes after them.", "values": {"host_band_gap_eV": 2.5, "stable_charges": [1, 0, -1], "transition_levels": [{"charges": "+1/0", "above_valence_band_eV": 0.24, "below_conduction_band_eV": 2.27}, {"charges": "0/-1", "above_valence_band_eV": 0.78, "below_conduction_band_eV": 1.72}]}, "structure": {"cell": {"a": 3.695, "b": 10.457, "c": 8.198, "beta": 98.17}, "sites": [["Cu", "2a", 0.2016, 0, 0.0967], ["C", "2a", 0.1078, 0.8489, 0.5483], ["C", "2a", 0.194, 0.7192, 0.5462], ["C", "2a", 0.2881, 0.2895, 0.0848], ["C", "2a", 0.3052, 0.6728, 0.404], ["C", "2a", 0.3201, 0.7581, 0.2753], ["N", "2a", 0.1264, 0.928, 0.4229], ["N", "2a", 0.2335, 0.8818, 0.2854], ["N", "2a", 0.2443, 0.1789, 0.097], ["H", "2a", 0.019, 0.893, 0.6557], ["H", "2a", 0.1707, 0.6583, 0.6508], ["H", "2a", 0.3812, 0.5738, 0.3914], ["H", "2a", 0.403, 0.7285, 0.1595], ["S", "2a", 0.3452, 0.4447, 0.0697]], "relaxed_in": "r²SCAN+rVV10", "starting_structure": "a measured one from the Crystallography Open Database"}, "ground_state": {"method": "r²SCAN+rVV10", "program": "our DFT code", "energy_above_hull_meV_per_atom": 309, "magnetic_order": "none"}, "notes_on_the_results": {"notes": ["Charges from +1 to −1 were calculated, in a supercell of 84 atoms whose images lie 9.5 Å apart. There, at one mean-value k-point, away from Γ, VASP relaxed ten defect structures with PBEsol, and then, with r²SCAN+rVV10, the best at each charge that the defect held. A relaxation stops, often at its first step in the second functional, once it is predicted to gain under 4 meV more in the first or 8 meV in the second, and that gain is counted. One that runs out of steps may have up to 50 meV left. The size correction (after Kumagai and Oba) uses a static permittivity of 4.2 to 5.2 by axis. Of three sites it is on the one that is lowest at a charge of −1, by 0.50 and 2.58 eV in PBEsol. Its other charges were started only there, and on another site its levels may differ.", "VASP then ran HSE06 on three of the defect's structures and on the perfect cell, with the atoms held. Those are the states that were stable in r²SCAN or might become so, and the hybrid hasn't tested any other charge. The valence-band top is the perfect cell's highest level, moved by r²SCAN's step from its k-point to the true top, and the gap of 2.5 eV is HSE06's by our DFT code.", "As the Fermi level rises through the gap, the defect's charge goes from +1 to 0, then −1. (+1/0) lies 0.24 eV above the valence-band top and 2.27 eV below the conduction-band bottom. (0/−1) lies 0.78 eV above the valence-band top and 1.72 eV below the conduction-band bottom.", "Counting from the valence-band top, the study from r²SCAN+rVV10's energies, in the same gap, has (+1/−1) at 0.50 eV.", "At a charge of −1, it has 1 N at 1.70 Å and 1 C at 1.80 Å, where N had 1 C at 1.34 Å and 1 N at 1.34 Å, and one H atom has moved 0.9 Å off its site. At a charge of 0, with one unpaired electron and 53% of the atoms' spin on one Cu and one Si, it has 1 N at 1.69 Å and 1 C at 1.79 Å, where N had 1 C at 1.34 Å and 1 N at 1.34 Å. At a charge of +1, it has 1 N at 1.67 Å and 1 C at 1.76 Å, where N had 1 C at 1.34 Å and 1 N at 1.34 Å, and lies 0.5 Å off the site.", "At a charge of 0, HSE06 leaves a force of 1.4 eV/Å, net of any in the perfect cell, on an atom, so that state might gain up to some tenths of an eV by relaxing.", "HSE06 often makes so wide a gap too narrow, by a few tenths of an eV or, in the widest, by over 2 eV, so levels may lie further from one edge or both than is given, and one just inside the true gap may be missed.", "The remaining notes are on the crystal's structure and ground state.", "Its volume ends 7% smaller than in the measured structure from which it began. The calculation leaves out thermal and zero-point expansion."], "on_the_method": {"known_error": "Only two deep acceptors' levels were checked, which were 0.06 and 0.13 eV deeper than measured."}}, "run_times": {"this_property": ["Our DFT code, r²SCAN single point (28 atoms, 36 k-points): 20 s on 4 vCPUs (AMD EPYC).", "Our DFT code, r²SCAN single point (28 atoms, 120 k-points): 16 s on 16 vCPUs (AMD EPYC).", "Our DFT code, r²SCAN single point with band energies, 2 runs (28 atoms, 36 k-points): 10 s (bands at 24 k-points) and 17 s (bands at 98 k-points) on 16 vCPUs (AMD EPYC).", "Our DFT code, r²SCAN single point with band energies (28 atoms, 36 k-points, bands at 10 k-points): 22 s on 4 vCPUs (AMD EPYC).", "Our DFT code, HSE06 single point with band energies (28 atoms, 56 k-points, bands at 3 k-points): 4.8 min on 16 vCPUs (AMD EPYC).", "Our DFT code, r²SCAN single point with band energies (28 atoms, 72 k-points, bands at 4 k-points): 9 s on 16 vCPUs (AMD EPYC).", "Our DFT code, r²SCAN DFPT Γ-point phonons, permittivity and Born charges with their ground state (28 atoms, 72 k-points, further k-points of its own for the field's response): 1.8 min on 16 vCPUs (AMD EPYC).", "pydefect, finite-size charge corrections, 12 runs: 2 to 4 s each on 4 vCPUs (AMD EPYC), summing to 34 s.", "Its runs, timed or not, include those on the perfect crystal, and the semilocal search for the defect's structures."]}}